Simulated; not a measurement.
{"formula": "BiB3O6", "space_group": "P2_1/c", "property": "relaxed structure and formation energy", "method": {"name": "r²SCAN", "program": "dft", "known_error": "On oxides and halides in our tests, it missed measured formation enthalpies by 0.07 eV per atom and volumes by 1% on average. Its competing phases and elements may have used any of our builds. Put on one zero, their energies agreed within 0.13 meV per atom in nine of ten, but about one magnetic run in fifty ended in another state."}, "notes": ["A learned potential took the relaxation's first steps, and DFT finished it. No distortion of lower symmetry was looked for, except any that an order of spins or orbitals brings, so the crystal may be unstable against one.", "The values with spin–orbit coupling rest on a further run, with no atom moved. All the others leave it out. In our tests on four compounds of Pb, formation energies lay 0.12 eV per atom below measured enthalpies on average without the coupling, and 0.03 below with it.", "The hull is built from a list of measured and predicted phases of these elements, in the same method. Most of those were relaxed by a learned potential and then loosely by DFT, which in a few left the potential's cell as it was.", "Without spin–orbit coupling, which lowers free atoms of Tl, Pb, Bi and Po, the cohesive energy is too high.", "A label such as B1 counts that element's sites, in the structure's order.", "The formation energy is relative to rhombohedral Bi, α-rhombohedral B and O₂ molecules.", "The relaxed crystal is itself among the listed phases, one from the Materials Project.", "With spin–orbit coupling a gap in r²SCAN is usually too narrow, so it needn't be nearer the real one than the gap without."], "values": {"formation_energy_eV_per_atom": -2.303, "energy_above_hull_meV_per_atom": 0, "cohesive_energy_eV_per_atom": 6.09, "band_gap_eV": 4.03, "gap_is_direct": true, "least_direct_gap_eV": 4.03, "density_g_per_cm3": 6.17, "volume_Å3_per_atom": 9.08, "magnetic_order": "none", "formation_energy_with_spin_orbit_eV_per_atom": -2.252, "band_gap_with_spin_orbit_eV": 3.49, "least_direct_gap_with_spin_orbit_eV": 3.5, "dimensions_of_bonding": 3, "is_polar": false, "nearest_neighbours_Å": {"B–O": 1.43, "Bi–O": 2.23}, "neighbours": {"Bi": "8 O at 2.23 to 2.97 Å [4 more O at 3.26 to 3.35 Å]", "B1, B2 and B3": "4 O at 1.43 to 1.54 Å", "O1": "3 B (1 at 1.51, 1 at 1.52 and 1 at 1.54 Å)", "O2 and O3": "2 B at 1.45 to 1.47 Å (127 to 137° apart) and 1 Bi at 2.26 to 2.45 Å", "O4": "1 B at 1.48 Å and 3 Bi (1 at 2.23, 1 at 2.35 and 1 at 2.96 Å)", "O5": "2 B at 1.44 and 1.45 Å (122° apart) and 2 Bi at 2.74 and 2.97 Å", "O6": "2 B at 1.43 and 1.44 Å (124° apart) and 1 Bi at 2.54 Å"}, "shortest_distances_of_other_pairs_Å": {"Bi–B": 2.97, "Bi–Bi": 3.58}, "lowest_mixture_of_other_formulas": [{"formula": "Bi2B8O15", "space_group": "P2_1", "share_of_atoms": 0.714, "formation_energy_eV_per_atom": -2.345, "structure_is_from": "the Materials Project"}, {"formula": "Bi3B5O12", "space_group": "Pnma", "share_of_atoms": 0.286, "formation_energy_eV_per_atom": -2.15, "structure_is_from": "the Materials Project"}], "energy_above_that_mixture_meV_per_atom": -14}, "measured": ["Measured on Bi(BO2)3 (C2): band gap 4.55 eV (single crystal).", "Measured on BiB3O6 (C2): density 4.896 g/cm³.", "Measured on BiB3O6 (C2): density 4.9 g/cm³.", "Measured on BiB3O6 (α, C2): density 5.033 g/cm³ (single crystal).", "Measured on BiB3O6 (C2): volume 11.13 Å³/atom (diffraction)."], "structure": {"cell": {"a": 4.263, "b": 11.713, "c": 7.278, "beta": 91.02}, "sites": [["Bi", "4e", 0.1609, 0.1149, 0.3695], ["B", "4e", 0.2, 0.0926, 0.8687], ["B", "4e", 0.3105, 0.6253, 0.4348], ["B", "4e", 0.319, 0.6614, 0.7941], ["O", "4e", 0.1481, 0.6266, 0.6173], ["O", "4e", 0.1929, 0.5296, 0.3215], ["O", "4e", 0.2117, 0.7223, 0.3246], ["O", "4e", 0.2288, 0.5795, 0.9389], ["O", "4e", 0.3441, 0.1581, 0.7258], ["O", "4e", 0.3559, 0.1162, 0.0411]], "relaxed_in": "r²SCAN", "before_relaxation": {"source": "a calculated one from the Materials Project", "space_group": "P2_1/c", "cell": {"a": 4.26, "b": 11.715, "c": 7.258, "beta": 91.08}, "sites": [["Bi", "4e", 0.1648, 0.1147, 0.3702], ["B", "4e", 0.1979, 0.0929, 0.8693], ["B", "4e", 0.3107, 0.6248, 0.433], ["B", "4e", 0.32, 0.6621, 0.7933], ["O", "4e", 0.1495, 0.6265, 0.6161], ["O", "4e", 0.1929, 0.5289, 0.32], ["O", "4e", 0.212, 0.7216, 0.322], ["O", "4e", 0.2318, 0.5802, 0.9391], ["O", "4e", 0.3421, 0.1595, 0.7268], ["O", "4e", 0.3549, 0.1157, 0.0428]]}}, "notes_on_the_results": {"notes": ["Through its 8 O, Bi shares edges with 2 Bi and 2 B, and corners with 4 Bi and 9 B. Through its 4 O, B1 shares corners with 4 Bi and 5 B (B–O–B 117 to 127°). Through its 4 O, B2 shares an edge with 1 Bi, and corners with 1 Bi and 5 B (B–O–B 121 to 137°). Through its 4 O, B3 shares an edge with 1 Bi, and corners with 4 Bi and 4 B (B–O–B 117 to 137°).", "Another structure of this formula, one from the Materials Project in space group Pca2_1, lies 4 meV per atom below the crystal, which counts as a tie, and its volume is about 3% smaller.", "No moments survive from a start with parallel spins.", "The band gap is direct, at the zone-boundary point k = (0.5, 0, 0). Here k is in the reciprocal axes of the conventional cell.", "Without spin–orbit coupling, a wide gap in r²SCAN of an oxide of Bi is typically within about 10% of the measured edge of absorption."]}, "run_times": {"relaxation_and_ground_state": ["The learned potential PET-MAD, first guess at the structure, which DFT may not use (40 atoms): 11 s on 4 vCPUs (AMD EPYC).", "r²SCAN single point, 2 runs (40 atoms): 11 s (24 k-points, spin-polarised) and 16 s (120 k-points) on 16 vCPUs (AMD EPYC).", "r²SCAN single point (40 atoms, 24 k-points): 16 s on 4 vCPUs (AMD EPYC).", "r²SCAN relaxation (40 atoms, 24 k-points, 8 steps): 11 s on 16 vCPUs (AMD EPYC).", "r²SCAN single point with band energies, 2 runs (40 atoms, 24 k-points): 10 s (bands at 20 k-points) and 17 s (bands at 86 k-points) on 16 vCPUs (AMD EPYC).", "r²SCAN+SOC single point with band energies, 2 runs (40 atoms, 24 k-points): 21 s (with a search for the band edges over many further k-points) and 23 s (bands at 13 k-points) on 16 vCPUs (AMD EPYC).", "Together these used 31 vCPU-minutes."]}}